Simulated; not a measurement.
{"formula": "HfMn2", "space_group": "P6_3/mmc", "property": "relaxed structure and ground state", "method": {"name": "LAK", "program": "VASP 6.6.1", "in_general": "The crystal is relaxed with density functional theory in VASP, a plane-wave PAW code, using LAK, a meta-GGA functional, with spin. DFT starts from a learned potential's guess (PET-MAD or PET-OMat) where that lies near the starting structure, and from the starting structure too where the guess goes far. A few collinear magnetic orders are tried wherever a moment survives, and the relaxation keeps the starting symmetry unless such an order lowers it. All this is at 0 K, for perfectly ordered crystals, without zero-point energy, spin–orbit coupling, a Hubbard U or long-range dispersion forces. VASP gives the energies, forces and stresses, and our own optimiser moves the atoms and the cell, with the stress corrected for the finite cutoff."}, "caution": "Some of these results are doubtful; see the notes after them.", "structure": {"cell": {"a": 5.303, "c": 8.509}, "sites": [["Hf", "4f", "1/3", "2/3", 0.0688], ["Mn", "2a", 0, 0, 0], ["Mn", "6h", 0.8287, 0.6574, 0.25]], "relaxed_in": "LAK", "starting_structure": "a measured one from the Crystallography Open Database", "before_relaxation": {"space_group": "P6_3/mmc", "cell": {"a": 4.995, "c": 8.213}, "sites": [["Hf", "4f", "1/3", "2/3", 0.063], ["Mn", "2a", 0, 0, 0], ["Mn", "6h", 0.833, 0.666, 0.25]]}}, "values": {"volume_Å3_per_atom": 17.27, "density_g_per_cm3": 9.24, "formation_energy_eV_per_atom": -0.128, "band_gap_eV": 0.0, "magnetic_order": "antiferromagnetic", "net_spin_moment_μB_per_formula_unit": 0.0, "largest_atomic_spin_moment_μB": 3.69}, "measured": ["Measured at an unlisted temperature: a = 4.995 Å and c = 8.213 Å (Wernick and Haszko, Journal of Physics and Chemistry of Solids 18, 207, 1961; COD 1523075). The relaxed volume is 16.8% larger. In the measured cell, the relaxed fractional coordinates put every atom within 0.05 Å of its measured place."], "notes_on_the_results": {"notes": ["Relaxed HfMn₂: space group P6_3/mmc, 12 atoms in the primitive cell, 17.27 Å³ per atom, 9.24 g/cm³", "Neighbours: Hf has 12 Mn (6 at 3.07, 3 at 3.09 and 3 at 3.12 Å) and 4 Hf (1 at 3.08 and 3 at 3.28 Å). Mn1 has 6 Mn at 2.65 Å and 6 Hf at 3.12 Å [icosahedron]. Mn2 has 6 Mn (2 at 2.58, 2 at 2.65 and 2 at 2.73 Å) and 6 Hf (4 at 3.07 and 2 at 3.09 Å) [icosahedron].", "Formation energy: −0.128 eV per atom, from hcp Hf (space group P6_3/mmc) and antiferromagnetic δ-Mn (space group Im-3m, not its usual form).", "Magnetism: antiferromagnetic, with no net moment. Spins are opposed in 2/3 of the Mn2–Mn2 pairs at 2.58 Å and in all of the Mn1–Mn2 pairs at 2.65 Å. The moments within atomic spheres, whose radii are about 0.4 of each atom's shortest bond and so grow with it, are Hf ±0.30; Mn1 ±3.69; Mn2 ±3.56 and ±3.45 μB.", "This is the lowest state found from 26 collinear starts. On the structure relaxed from parallel spins, rougher runs with fewer k-points give the states these energies in meV per Mn, by the share of pairs that are opposed: this order (all of Mn1–Mn2 at 2.62 Å, 2/3 of Mn2–Mn2 at 2.62 Å and 2/3 at 5.18 Å), −26; all of Mn1–Mn2 at 2.62 Å, none of Mn2–Mn2 at 2.62 Å and none at 5.18 Å, 0; 5/6 of Mn1–Mn2 at 2.62 Å, 1/3 of Mn2–Mn2 at 2.62 Å and 1/3 at 5.18 Å, +24. With each relaxed and with the full k-points, this state lies 58 meV per Mn below the state that parallel spins led to. Some spins of a parallel start turned over by themselves, so there is no relaxed parallel state to compare with. The list leaves out further states, from +24 up.", "By our own fit to the orders' energies, the couplings compete. So a non-collinear order, which this search leaves out, may be lower.", "This order strains the crystal by up to 1.3% and shifts atoms by up to 0.08 Å, which is averaged out in the structure above.", "Band gap (LAK): none, so it is a metal. The density of states at the Fermi level, averaged over about 0.1 eV, is 0.52 per eV per atom."], "on_the_method": {"caveats": ["By our own fit to the orders' energies, the couplings compete. So a non-collinear order, which this search leaves out, may be lower."]}}, "run_times": {"this_calculation": ["VASP, LAK single point, 7 runs (12 atoms, spin-polarised, light settings): from 7.5 min (48 k-points) to 25 min (144 k-points) on 4 vCPUs (AMD EPYC), summing to 2.1 h.", "VASP, LAK single point, 23 runs (spin-polarised): from 5.9 min (12 atoms, 144 k-points, light settings) to 54 min (24 atoms, 128 k-points) on 16 vCPUs (AMD EPYC), summing to 7.0 h.", "The learned potential PET-OMat, finite-difference Hessian to precondition DFT's relaxation, 8 runs: from 8 s to 14 s (both of those: 12 atoms) on 4 vCPUs (AMD EPYC), summing to 96 s.", "VASP, LAK relaxation, 6 runs (12 atoms, spin-polarised): from 30 min (320 k-points, 6 steps) to 4.0 h (144 k-points, 11 steps) on 16 vCPUs, summing to 11 h.", "VASP, LAK relaxation, 2 runs (spin-polarised): 50 min (12 atoms, 144 k-points, 10 steps) and 97 min (24 atoms, 54 k-points, 11 steps) on 32 vCPUs.", "VASP, LAK single point with band energies (24 atoms, 128 k-points, bands at 87 k-points, spin-polarised): 78 min on 32 vCPUs (AMD EPYC).", "Together these used 422 vCPU-hours."]}}